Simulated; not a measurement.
{"formula": "Sc12Co6Cu", "space_group": "Im-3", "property": "plasma frequency and Fermi velocity", "method": {"name": "r²SCAN", "program": "The DFT code and BoltzTraP2 26.3.1", "known_error": "In our tests on 28 metals, its plasma frequencies missed the measured ones by 13% in the median and were mostly too high, most of all in the magnets Fe and FeSn, at 1.7 and 2.6 times the measured."}, "notes": ["BoltzTraP2 interpolated the bands from 98 irreducible k-points. The sums over the Fermi surface are at 300 K, without spin–orbit coupling. The plasma frequency is Drude's, unscreened. All electrons are taken to have one mean free path λ, which isn't calculated. Correlations that make electrons heavier are left out.", "These are the figures of the magnetic order that is given, and can change much with that order.", "The remaining notes are on the crystal's structure and ground state.", "r²SCAN puts the magnetic metals Cr, Fe and Co too low in energy beside many of their compounds, so one that has been made can seem unstable, most of all where that element is among its competing phases.", "r²SCAN can give a metal moments that are too large, or that the real one lacks, and can choose the wrong order."], "values": {"plasma_frequency_eV": 1.69, "rms_fermi_velocity_1e5_m_per_s": 1.64, "resistivity_times_mean_free_path_1e-16_ohm_m2": 33.9, "spin_polarisation_of_current_percent": -9}, "structure": {"cell": {"a": 8.914}, "sites": [["Sc", "24g", 0, 0.195, 0.2939], ["Co", "12e", 0.12, 0, 0.5], ["Cu", "2a", 0, 0, 0]], "relaxed_in": "r²SCAN", "starting_structure": "a calculated one from the Alexandria database"}, "ground_state": {"method": "r²SCAN", "program": "dft", "energy_above_hull_meV_per_atom": 93, "magnetic_order": "ferrimagnetic"}, "notes_on_the_results": {"notes": ["The mean plasma frequency is 1.14 eV for the majority spin and 1.25 eV for the minority spin, which add in squares. In these sums the two spins have 0.54 and 0.22 states per eV and atom, with root-mean-square velocities of 1.31 and 2.25 × 10⁵ m/s. With one relaxation time, the current's spin polarisation is 9%, in favour of the minority spin."]}, "run_times": {"this_property": ["r²SCAN single point with band energies, 5 runs (19 atoms, 256 k-points, spin-polarised): from 32 s (bands at 18 k-points) to 2.3 min (bands at 320 k-points) on 16 vCPUs, summing to 6.2 min.", "BoltzTraP2, band interpolation and Boltzmann transport, 3 runs (19 atoms): from 6 s (21 bands, 45 irreducible k-points) to 7 s (21 bands, 18 irreducible k-points) on 4 vCPUs (AMD EPYC), summing to 19 s.", "Together these used 1.7 vCPU-hours."]}}